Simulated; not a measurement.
{"formula": "Pb2ZrTiO6", "space_group": "R3m", "property": "point defect", "of": {"defect": "interstitial W"}, "method": {"name": "r²SCAN supercell at one k-point, searched from several starting structures in PBEsol, relaxed in VASP, given its energies by single points in our DFT code, corrected for its size, and set against HSE06's band edges, with VASP's changes of energy in a larger supercell of 130 atoms", "program": "VASP 6.6.1 for the supercells' structures, with our DFT code for their energies, our DFT code for the band edges and the permittivity, and pydefect 0.10.1 for the correction", "known_error": "Twenty-nine levels of Ti to Cu, nearly all in tetrahedral semiconductors, were 0.2 eV from measured ones on average, but both in gaps of over 3.5 eV were 0.8 too high; formation energies were 0.5 eV off for Schottky and Frenkel pairs, nearly all in halides, and a like calculation of neutral oxygen vacancies was 0.8 eV off; those tests had no larger supercell and no 4d or 5d guest. All those tests but the oxygen vacancies' had VASP's energies for the supercells, and not our DFT code's. The cells weren't relaxed again in our DFT code, which would usually change the energies only slightly. A capture's relaxation and emission peak are more sensitive to that."}, "notes": ["Charges from +6 to −2 were calculated, in a supercell of 60 atoms whose images lie 10.0 Å apart. There, at one mean-value k-point, away from Γ, VASP relaxed 70 defect structures with PBEsol, and then, with r²SCAN, the best at each charge that the defect held. A relaxation stops, often at its first step in the second functional, once it is predicted to gain under 4 meV more in the first or 8 meV in the second, and that gain is counted. One that runs out of steps may have up to 50 meV left. The size correction (after Kumagai and Oba) uses a static permittivity of 30 to 171 by axis.", "Spin–orbit coupling is left out, though it is strong in the 5d shell of W, so any level or spin that involves that shell is less sure.", "The remaining notes are on the crystal's structure and ground state.", "In a wide-gap oxide of Ti, V, Nb, Ta, Mo or W, the gap in r²SCAN is typically 0 to 15% below the measured edge of absorption, by our tests."], "caution": "The crystal's structure or ground state is in some doubt; see the notes after the results.", "values": {"host_band_gap_eV": 3.88, "stable_charges": [6, 4, 3, 2, 0, -1, -2], "further_charges_may_be_stable": true, "transition_levels": [{"charges": "+6/+4", "above_valence_band_eV": 2.27, "below_conduction_band_eV": 1.62}, {"charges": "+4/+3", "above_valence_band_eV": 2.48, "below_conduction_band_eV": 1.4}, {"charges": "+3/+2", "above_valence_band_eV": 2.75, "below_conduction_band_eV": 1.13}, {"charges": "+2/0", "above_valence_band_eV": 2.83, "below_conduction_band_eV": 1.06}, {"charges": "0/-1", "above_valence_band_eV": 3.2, "below_conduction_band_eV": 0.69}, {"charges": "-1/-2", "above_valence_band_eV": 3.44, "below_conduction_band_eV": 0.45}], "formation_energy_with_fermi_level_at_valence_band_top_eV": {"+6": -7.51, "+5": -5.05, "+4": -2.97, "+3": -0.49, "+2": 2.25, "+1": 5.15, "0": 7.91, "-1": 11.1, "-2": 14.54}, "formation_energy_with_fermi_level_in_mid_gap_eV": 4.14, "growth_for_these_energies": {"favours_the_defect": "most", "chemical_potentials_from_elements_at_0_K_eV": {"W": -2.55}, "in_equilibrium_with": ["the phases into which the crystal would decompose, in its place", "elemental Pb", "solid PbO from the Materials Project", "solid Pb₅WO₈ from OQMD"]}, "unpaired_electrons": {"+6": 0, "+4": null, "+3": 1, "+2": 4, "0": 2, "-1": 1, "-2": 0}}, "structure": {"cell": {"a": 5.735, "c": 14.245}, "sites": [["Pb", "3a", 0, 0, 0], ["Pb", "3a", 0, 0, 0.4975], ["Zr", "3a", 0, 0, 0.7296], ["Ti", "3a", 0, 0, 0.2297], ["O", "9b", 0.1667, 0.8333, 0.2936], ["O", "9b", 0.1768, 0.8232, 0.7987]], "relaxed_in": "r²SCAN", "starting_structure": "a calculated one from the Materials Project"}, "ground_state": {"method": "r²SCAN", "program": "our DFT code", "energy_above_hull_meV_per_atom": 31, "magnetic_order": "none"}, "notes_on_the_results": {"notes": ["Aligned by the mean electrostatic potential, HSE06's valence-band top lies 0.43 eV below r²SCAN's, and its conduction-band bottom 0.46 eV above r²SCAN's, whose gap is 2.99 eV with the supercell's settings. These values leave out spin–orbit coupling, which narrows the ground state's gap by 0.04 eV. Unless it is said below, a deep level stays put while those edges move, so its depth changes by that edge's shift.", "The formation energies and levels are from single points in our DFT code with r²SCAN, at the same k-point, on the structures that VASP relaxed: the perfect cell's and the defect's at charges of +6, +5, +4, +3, +2, +1, 0, −1 and −2. The elements' energies are our DFT code's too, as the chemical potentials are. The structures, the spins, the orbitals that decide which states count, the changes in the larger supercell and the relaxation that follows a capture are VASP's. So are r²SCAN's own gap and band edges above, and the energy by which the perfect crystal traps a carrier, which therefore compares only roughly with the energies here.", "With r²SCAN, VASP also relaxed the states that are stable or nearly so in a larger supercell, of 130 atoms whose images lie 12.8 Å apart, and corrected them likewise. That changed their energies by +0.04 eV at +6, +0.15 eV at +5, +0.07 eV at +4, +0.14 eV at +3, +0.12 eV at +2, +0.15 eV at +1, +0.14 eV at 0, +0.10 eV at −1 and −0.03 eV at −2. The results include those changes, while the structures, the relaxation that follows a capture and any other state's energy are the first cell's. Counting from the valence-band top, the first cell alone gave (+6/+4) at 2.25 eV; (+4/+3) at 2.41 eV; (+3/+2) at 2.77 eV; (+2/0) at 2.82 eV; (0/−1) at 3.24 eV; (−1/−2) at 3.56 eV. A still larger cell might move (−1/−2) by up to as much again, either way.", "The level (+6/+4) takes more than one electron at once (negative U), and there the charge +5 lies 0.20 eV higher. The level (+2/0) takes more than one electron at once, but there the charge +1 lies 0.07 eV higher, so near that a negative U isn't shown.", "At a charge of +4, it has 4 O at 1.87 Å, and one Pb atom has moved 1.0 Å away from it. At a charge of +3, with one unpaired electron and 74% of the atoms' spin on one W, it has 4 O at 1.87 to 1.99 Å, and one Pb atom has moved 1.0 Å away from it. At a charge of +2, with four unpaired electrons and 69% of the atoms' spin on one W, it has 4 O at 2.07 Å, and one Pb atom has moved 1.0 Å away from it. At a charge of +6, it has 5 O at 1.86 to 1.97 Å, and one O atom has moved 1.1 Å towards it. At a charge of 0, with two unpaired electrons and 79% of the atoms' spin on one W, it has 4 O at 2.12 Å, and one Pb atom has moved 1.0 Å away from it.", "These energies put the crystal 31 meV per atom above its competing phases of other formulas, so it is taken as level with them, which narrows the chemical potentials' range or fixes them. From its element at 0 K, whatever else that would form, it costs 2.55 eV less.", "No figures are given for its capture of a hole at a charge of +4, since the larger supercell changed the energies of the two charges, but the atoms' relaxation between them was calculated only in the smaller one.", "At a charge of +6, +4, +2, 0 and −2 at least one starting structure didn't settle, or rearranged the whole cell, and is left out. Where W has a partly filled d or f shell, its levels are less sure, since r²SCAN misplaces such a shell. The spin isn't settled, since in the first supercell, with two unpaired electrons the charge of +4 lies only about 0.14 eV higher than with none. At a charge of +6 the correction for the cell's size is 1.5 eV. It takes the charge as a point, and hasn't been tested here at so high a charge, so what rests on that state is less sure than usual.", "O₂ is taken as no richer than at 1000 K and 1 bar, and all else is at 0 K. With the Fermi level less than 1.25 eV above the valence-band top its energy is below zero, so it would form until it had pushed the Fermi level back.", "The level (−1/−2) lies inside r²SCAN's own conduction band, and would leave the gap if it moved with that edge to HSE06's. By this method, the last electron at a charge of −2 is bound hardly more deeply, if at all, than one that traps itself in the perfect crystal, which gains 0.39 eV with its self-interaction avoided. So it may belong or pass to the host, and that charge may not be stable. The charge −1 is stable by only 0.12 eV, which is within this method's error, so it may not be stable at all. Its structure at a charge of −1 and −2 isn't described here, and may differ by bonds that are broken or made. Each charge's spin was chosen at a k-point that splits degenerate levels, and in PBEsol unless another came close there, so a higher one may be the true one. Only its likeliest places were calculated, so a lower one may have been missed. Only the nearest neighbours are listed, so longer bonds may be left out. In such a compound of Pb and Ti, HSE06's gap may be too wide as well as too narrow, and the levels' depths err with it. The edges' error also passes into the formation energies of charged states, and of those with a shallow or localised carrier.", "The remaining notes are on the crystal's structure and ground state.", "Another structure of this formula, one from the Materials Project in space group P4mm, lies 10 meV per atom below the crystal."]}, "run_times": {"this_property": ["Our DFT code, r²SCAN single point, 11 runs: from 6 s (10 atoms, 4×4×4 k-mesh) to 1.7 min (61 atoms, 1 k-point, spin-polarised, charged cell) on 4 vCPUs, summing to 12 min.", "Our DFT code, HSE06 single point with band energies (10 atoms, 50 k-points, bands at 3 k-points): 34 s on 16 vCPUs (AMD EPYC).", "Our DFT code, r²SCAN single point with band energies (10 atoms, 5×5×5 k-mesh, bands at 4 k-points): 7 s on 4 vCPUs (AMD EPYC).", "Our DFT code, r²SCAN DFPT Γ-point phonons, permittivity and Born charges with their ground state (10 atoms, 4×4×4 k-mesh, further k-points of its own for the field's response): 17 s on 16 vCPUs (AMD EPYC).", "Our DFT code, r²SCAN DFPT Γ-point phonons with their ground state (10 atoms, 320 k-points): 36 s on 16 vCPUs (AMD EPYC).", "pydefect, finite-size charge corrections, 80 runs: 1 to 5 s each on 4 vCPUs, summing to 3.1 min.", "Its runs, timed or not, include those on the perfect crystal, and any on an element, but not those behind its hull of competing phases."]}}